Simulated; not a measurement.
{"formula": "MnBAsO", "space_group": "Pmc2_1", "property": "band gap", "method": {"name": "HSE06, without phonons or spin–orbit coupling", "program": "dft", "known_error": "In our tests HSE06 left no gap in two magnets that are measured to have one of about 1 eV or more."}, "notes": ["The calculation keeps the crystal's symmetry, so it could miss a gap that needs orbitals or charges to order, or atoms to pair.", "The remaining notes are on the crystal's structure and ground state.", "r²SCAN can give a metal moments that are too large, or that the real one lacks, and can choose the wrong order."], "caution": "The crystal's structure or ground state is in some doubt; see the notes after the results.", "structure": {"cell": {"a": 3.462, "b": 7.593, "c": 4.497}, "sites": [["Mn", "2a", 0, 0.1019, 0], ["B", "2b", 0.5, 0.4133, 0.4119], ["As", "2a", 0, 0.2368, 0.5023], ["O", "2b", 0.5, 0.4422, 0.1019]], "relaxed_in": "r²SCAN", "starting_structure": "a calculated one from the Open Quantum Materials Database"}, "values": {"band_gap_eV": 0.0}, "ground_state": {"method": "r²SCAN", "program": "dft", "energy_above_hull_meV_per_atom": 428, "band_gap_eV": 0.0, "magnetic_order": "antiferromagnetic"}, "notes_on_the_results": {"notes": ["The valence and conduction bands overlap, by at least 0.08 eV.", "The remaining notes are on the crystal's structure and ground state.", "The crystal's relaxation moved far from the starting structure.", "The ground state's bands, in r²SCAN, touch or overlap only slightly, and that functional can close a real gap."]}, "run_times": {"this_property": ["HSE06 single point with band energies, 2 runs (16 atoms, 64 k-points, bands at 4 k-points, spin-polarised): 62 to 74 s each on 16 vCPUs (AMD EPYC).", "PBEsol+U single point, 2 runs (16 atoms, 12 k-points, spin-polarised): 6 to 7 s each on 4 vCPUs (AMD EPYC).", "PBEsol+U search for the lowest filling of the orbitals (16 atoms, 12 k-points, spin-polarised, light settings): 7 s on 4 vCPUs (AMD EPYC).", "Together these used 38 vCPU-minutes."]}}